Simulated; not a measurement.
{"formula": "Y2Ag3SbSe6", "space_group": "C2/m", "property": "relaxed structure and formation energy", "method": {"name": "r²SCAN", "program": "dft", "known_error": "On compounds other than oxides and halides in our tests, it missed measured formation enthalpies by 0.06 eV per atom and volumes by 1.6% on average. Its competing phases and elements may have used one too. Put on one zero, their energies agreed within 0.13 meV per atom in nine of ten, but about one magnetic run in fifty ended in another state."}, "notes": ["A learned potential took the relaxation's first steps, and DFT finished it. No distortion of lower symmetry was looked for, except any that an order of spins or orbitals brings, so the crystal may be unstable against one.", "The values with spin–orbit coupling rest on a further run, with no atom moved. All the others leave it out.", "The hull is built from a list of measured and predicted phases of these elements, in the same method. Most of those were relaxed by a learned potential and then loosely by DFT, which in a few left the potential's cell as it was.", "In our tests the cohesive energies of 22 transition metals missed by 0.4 eV per atom on average, and a compound carries its elements' errors in proportion.", "A label such as Ag1 counts that element's sites, in the structure's order.", "Our list of phases has no other structure of this formula, so none was compared.", "r²SCAN puts Cu's and Ag's filled d levels too high, so such a compound's gap is typically 0.6 to 1.1 eV too narrow, and can close."], "structure": {"cell": {"a": 17.581, "b": 4.138, "c": 8.072, "beta": 100.73}, "sites": [["Ag", "2a", 0, 0, 0], ["Ag", "4i", 0.3306, 0, 0.6769], ["Y", "4i", 0.333, 0, 0.1722], ["Sb", "2c", 0, 0, 0.5], ["Se", "4i", 0.1659, 0, 0.5803], ["Se", "4i", 0.1667, 0, 0.0757], ["Se", "4i", 0.5, 0, 0.2495]], "relaxed_in": "r²SCAN", "before_relaxation": {"source": "a calculated one from the Alexandria database", "space_group": "C2/m", "cell": {"a": 17.667, "b": 4.163, "c": 8.093, "beta": 100.43}, "sites": [["Ag", "2a", 0, 0, 0], ["Ag", "4i", 0.3289, 0, 0.682], ["Y", "4i", 0.3325, 0, 0.1748], ["Sb", "2c", 0, 0, 0.5], ["Se", "4i", 0.1657, 0, 0.5769], ["Se", "4i", 0.1665, 0, 0.0737], ["Se", "4i", 0.4998, 0, 0.2489]]}}, "values": {"formation_energy_eV_per_atom": -0.998, "energy_above_hull_meV_per_atom": 39, "cohesive_energy_eV_per_atom": 3.88, "band_gap_eV": 0.86, "gap_is_direct": false, "least_direct_gap_eV": 1.26, "density_g_per_cm3": 6.31, "volume_Å3_per_atom": 24.04, "magnetic_order": "none", "formation_energy_with_spin_orbit_eV_per_atom": -0.993, "band_gap_with_spin_orbit_eV": 0.83, "least_direct_gap_with_spin_orbit_eV": 1.22, "dimensions_of_bonding": 3, "is_polar": false, "nearest_neighbours_Å": {"Ag–Se": 2.85, "Sb–Se": 2.87, "Y–Se": 2.87}, "neighbours": {"Ag1 and Ag2": "6 Se at 2.85 to 2.94 Å [AgSe₆ octahedron, angles 88 to 94°]", "Y": "6 Se (2 at 2.87 and 4 at 2.88 Å) [YSe₆ octahedron, angles 87 to 94°]", "Sb": "6 Se (2 at 2.87 and 4 at 2.89 Å) [SbSe₆ octahedron]", "Se1": "3 Ag (1 at 2.85 and 2 at 2.94 Å), 1 Sb at 2.87 Å and 2 Y at 2.87 Å", "Se2": "3 Ag (2 at 2.87 and 1 at 2.88 Å) and 3 Y at 2.88 Å", "Se3": "1 Y at 2.88 Å, 3 Ag (2 at 2.89 and 1 at 2.93 Å) and 2 Sb at 2.89 Å"}, "shortest_distances_of_other_pairs_Å": {"Ag–Y": 3.92}, "lowest_mixture_of_other_formulas": [{"formula": "YAgSe2", "space_group": "P-42_1m", "share_of_atoms": 0.667, "formation_energy_eV_per_atom": -1.434, "structure_is_by_analogy": true}, {"formula": "AgSbSe2", "space_group": "C2/c", "share_of_atoms": 0.333, "formation_energy_eV_per_atom": -0.242, "structure_is_by_analogy": true}], "energy_above_that_mixture_meV_per_atom": 39}, "notes_on_the_results": {"notes": ["Through its 6 Se, Ag1 shares edges with 6 Ag, 4 Y and 2 Sb, and corners with 2 Y and 4 Sb. Through its 6 Se, Ag2 shares edges with 6 Ag, 4 Y and 2 Sb, and corners with 5 Y and 1 Sb. Through its 6 Se, Y shares edges with 6 Ag, 4 Y and 2 Sb, and corners with 6 Ag. Through its 6 Se, Sb shares edges with 6 Ag, 4 Y and 2 Sb, and corners with 6 Ag.", "The formation energy is relative to fcc Ag, hcp Y (ferromagnetic in r²SCAN, unlike the real metal; the moments lower that metal by about 40 meV per Y atom), rhombohedral Sb and trigonal Se.", "No moments survive from a start with parallel spins.", "The band gap is indirect, from a point near k = (0.88, 0.2, −0.49) to the zone-boundary point k = (0, 0, 0.5). The least direct gap lies at a point near k = (0.82, 0, 0.41). Here k is in the reciprocal axes of the conventional cell."]}, "run_times": {"relaxation_and_ground_state": ["The learned potential PET-MAD, first guess at the structure, which DFT may not use (12 atoms): 18 s on 4 vCPUs (AMD EPYC).", "r²SCAN single point, 3 runs (12 atoms): from 10 s (36 k-points) to 26 s (162 k-points) on 4 vCPUs (AMD EPYC), summing to 61 s.", "r²SCAN relaxation (12 atoms, 36 k-points, 5 steps): 21 s on 4 vCPUs (AMD EPYC).", "r²SCAN single point with band energies (12 atoms, 96 k-points, bands at 157 k-points): 20 s on 16 vCPUs (AMD EPYC).", "r²SCAN single point with band energies, 3 runs (12 atoms, 96 k-points): from 22 s (bands at 26 k-points) to 24 s (bands at 25 k-points) on 4 vCPUs (AMD EPYC), summing to 68 s.", "r²SCAN+SOC single point with band energies (12 atoms, 36 k-points, bands at 13 k-points): 18 s on 16 vCPUs (AMD EPYC).", "Together these used 21 vCPU-minutes."]}}